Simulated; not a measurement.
{"formula": "K2PtAs2Se6", "space_group": "P-3", "property": "relaxed structure and formation energy", "method": {"name": "r²SCAN+rVV10", "program": "dft"}, "notes": ["A learned potential took the relaxation's first steps, and DFT finished it. No distortion of lower symmetry was looked for, except any that an order of spins or orbitals brings, so the crystal may be unstable against one.", "The values with spin–orbit coupling rest on a further run, with no atom moved. All the others leave it out.", "The hull is built from a list of measured and predicted phases of these elements, in the same method. Most of those were relaxed by a learned potential and then loosely by DFT, which in a few left the potential's cell as it was.", "In our tests the cohesive energies of 22 transition metals missed by 0.4 eV per atom on average, and a compound carries its elements' errors in proportion.", "The formation energy is relative to bcc K, fcc Pt, grey As and trigonal Se.", "Our list of phases has no other structure of this formula, so none was compared."], "caution": "Some of these results are doubtful; see the notes after them.", "structure": {"cell": {"a": 6.823, "c": 7.28}, "sites": [["K", "2d", "1/3", "2/3", 0.4119], ["Pt", "1a", 0, 0, 0], ["As", "2d", "1/3", "2/3", 0.9598], ["Se", "6g", 0.0986, 0.3267, 0.7869]], "relaxed_in": "r²SCAN+rVV10", "before_relaxation": {"source": "a calculated one, made by putting other elements into a structure from the Materials Project or the Crystallography Open Database and relaxing it with the learned potential PET-OMat", "space_group": "P-3", "cell": {"a": 6.919, "c": 7.529}, "sites": [["K", "2d", "1/3", "2/3", 0.4133], ["Pt", "1a", 0, 0, 0], ["As", "2d", "1/3", "2/3", 0.9633], ["Se", "6g", 0.0942, 0.3277, 0.7946]]}}, "values": {"formation_energy_eV_per_atom": -0.619, "energy_above_hull_meV_per_atom": 20, "cohesive_energy_eV_per_atom": 3.37, "band_gap_eV": 0.79, "gap_is_direct": false, "least_direct_gap_eV": 1.21, "density_g_per_cm3": 5.08, "volume_Å3_per_atom": 26.68, "magnetic_order": "none", "formation_energy_with_spin_orbit_eV_per_atom": -0.617, "band_gap_with_spin_orbit_eV": 0.81, "least_direct_gap_with_spin_orbit_eV": 1.22, "dimensions_of_bonding": 3, "is_polar": false, "nearest_neighbours_Å": {"As–Se": 2.41, "Pt–Se": 2.52, "K–As": 3.29}, "neighbours": {"K": "1 As at 3.29 Å and 9 Se (3 at 3.30, 3 at 3.42 and 3 at 4.12 Å) [1 more As at 3.99 Å]", "Pt": "6 Se at 2.52 Å [PtSe₆ octahedron, angles 86 to 94°]", "As": "3 Se at 2.41 Å and 1 K at 3.29 Å", "Se": "1 As at 2.41 Å, 1 Pt at 2.52 Å (As–Se–Pt 107°) and 3 K (1 at 3.30, 1 at 3.42 and 1 at 4.12 Å)"}, "lowest_mixture_of_other_formulas": [{"formula": "KAsSe2", "space_group": "Cc", "share_of_atoms": 0.727, "formation_energy_eV_per_atom": -0.713, "structure_is_from": "the Materials Project"}, {"formula": "PtSe2", "space_group": "P-3m1", "share_of_atoms": 0.273, "formation_energy_eV_per_atom": -0.443, "structure_is_from": "the Materials Project"}], "energy_above_that_mixture_meV_per_atom": 20}, "notes_on_the_results": {"notes": ["Through its 6 Se, Pt shares corners with 6 As. Through its 3 Se, As shares corners with 3 Pt. That count leaves out K.", "No moments survive from a start with parallel spins.", "The band gap is indirect, from a point near k = (0.11, 0, 0.5) to L. The least direct gap lies at a point near k = (0.3, −0.01, 0.42). Here k is in the reciprocal axes of the conventional cell.", "At its size, the gap in r²SCAN+rVV10 is typically 20 to 40% too narrow, by our tests, and can be under half the real one."], "on_the_method": {"known_error": "On compounds with a large volume per atom in our tests, it missed measured formation enthalpies by 0.06 eV per atom and volumes by 1.7% on average. Its competing phases and elements may have used any of our builds. Put on one zero, their energies agreed within 0.13 meV per atom in nine of ten, but about one magnetic run in fifty ended in another state."}}, "run_times": {"relaxation_and_ground_state": ["r²SCAN+rVV10 single point, 4 runs (11 atoms): from 16 s (36 k-points, spin-polarised) to 24 s (150 k-points) on 4 vCPUs (Intel Xeon), summing to 74 s.", "r²SCAN+rVV10 relaxation (11 atoms, 81 k-points, 7 steps): 31 s on 4 vCPUs (Intel Xeon 6975P-C).", "r²SCAN+rVV10 single point with band energies, 3 runs (11 atoms, 96 k-points): from 19 s (bands at 30 k-points) to 39 s (bands at 105 k-points) on 4 vCPUs (Intel Xeon), summing to 88 s.", "r²SCAN+rVV10+SOC single point with band energies (11 atoms, 4×4×4 k-mesh, bands at 11 k-points): 32 s on 4 vCPUs (Intel Xeon 6975P-C).", "Together these used 15 vCPU-minutes."]}}